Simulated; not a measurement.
{"formula": "TaNbCrMn", "space_group": "P4mm", "property": "Bader charges", "method": {"name": "r²SCAN, with Bader's analysis of the density", "program": "our DFT code", "known_error": "In our tests on over 100 crystals, our DFT code's and VASP's mean charges of an element differed by 0.01 e in the median, and by about 0.3 e at most, in perchlorates, where our DFT code's match a calculation with all the electrons."}, "notes": ["A Bader charge is not an oxidation state: in a salt it's usually smaller, and in an alloy it also counts how the atoms share the space.", "Our own script averages the atoms' charges, and gives any maximum of the density on a bond between two like atoms of a non-metal or metalloid to those atoms.", "Electrons between the atoms, as in an electride, count as an atom's unless the density has a maximum there.", "The values leave out spin–orbit coupling.", "The remaining notes are on the crystal's structure and ground state.", "r²SCAN puts the magnetic metals Cr, Fe and Co too low in energy beside many of their compounds, so one that has been made can seem unstable, most of all where that element is among its competing phases.", "r²SCAN can give a metal moments that are too large, or that the real one lacks, and can choose the wrong order."], "values": {"mean_charges_e": {"Ta": 0.49, "Nb": 0.56, "Cr": -0.31, "Mn": -0.73}, "mean_basin_volumes_Å3": {"Ta": 15.5, "Nb": 14.9, "Cr": 13.4, "Mn": 14.2}}, "structure": {"cell": {"a": 3.068, "c": 6.164}, "sites": [["Ta", "1a", 0, 0, 0], ["Nb", "1a", 0, 0, 0.4944], ["Cr", "1b", 0.5, 0.5, 0.747], ["Mn", "1b", 0.5, 0.5, 0.2466]], "relaxed_in": "r²SCAN", "starting_structure": "a calculated one from the Alexandria database"}, "ground_state": {"method": "r²SCAN", "program": "our DFT code", "energy_above_hull_meV_per_atom": 96, "magnetic_order": "ferromagnetic"}, "run_times": {"this_property": ["Our DFT code, r²SCAN single point with Bader charges (4 atoms, 3,600 k-points, spin-polarised): 2.2 min on 4 vCPUs (AMD EPYC)."]}}